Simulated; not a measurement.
{"formula": "In(TeO3)F", "space_group": "P2_1/c", "property": "infrared spectrum", "method": {"name": "r²SCAN+rVV10, from the harmonic vibrations at Γ and the Born charges, with the response to a field in r²SCAN", "program": "dft", "known_error": "In our tests of r²SCAN on 200 measured infrared and Raman lines of 41 crystals, half of the frequencies were within 1.6% and nine in ten within 7%, soft ones worst, but no intensity was compared with a measurement."}, "notes": ["By symmetry, the optical modes are 18Ag + 18Bg, seen in Raman spectra alone; and 17Au + 16Bu, seen in infrared spectra alone.", "The lines are at their harmonic, transverse frequencies. Stability away from Γ wasn't calculated. Intensities are areas, averaged over directions and for a mole of the formula as it's written. A relative one has the largest as 100, and is null where symmetry forbids the line. Brackets give the direction of the field that is absorbed. Only the main shares of the kinetic energy are given. A line with no motion named may still stretch bonds.", "The values leave out spin–orbit coupling.", "The remaining notes are on the crystal's structure and ground state.", "The gap in r²SCAN+rVV10 is typically 20 to 30% too narrow, by our tests."], "values": {"infrared_active_lines": 33, "strongest_line_cm-1": 485, "its_intensity_km_per_mol": 726, "total_intensity_km_per_mol": 3756, "highest_polar_longitudinal_frequency_cm-1": 734, "lines": [{"frequency_cm-1": 49, "symmetry": "Bg", "relative_intensity": null, "raman_active": true, "kinetic_energy": "In 50%, Te 26%"}, {"frequency_cm-1": 56, "symmetry": "Ag", "relative_intensity": null, "raman_active": true, "kinetic_energy": "Te 54%, In 20%"}, {"frequency_cm-1": 62, "symmetry": "Ag", "relative_intensity": null, "raman_active": true, "kinetic_energy": "In 55%, Te 26%"}, {"frequency_cm-1": 68, "symmetry": "Bu (⊥ b)", "relative_intensity": 2, "raman_active": false, "kinetic_energy": "Te 44%, In 26%, O 19%"}, {"frequency_cm-1": 70, "symmetry": "Bg", "relative_intensity": null, "raman_active": true, "kinetic_energy": "Te 44%, In 25%, O 21%"}, {"frequency_cm-1": 80, "symmetry": "Au (∥ b)", "relative_intensity": 2, "raman_active": false, "kinetic_energy": "O 41%, F 30%, Te 23%"}, {"frequency_cm-1": 111, "symmetry": "Bg", "relative_intensity": null, "raman_active": true, "kinetic_energy": "Te 54%, F 32%"}, {"frequency_cm-1": 122, "symmetry": "Au (∥ b)", "relative_intensity": 0, "raman_active": false, "kinetic_energy": "In 66%, Te 27%"}, {"frequency_cm-1": 128, "symmetry": "Ag", "relative_intensity": null, "raman_active": true, "kinetic_energy": "Te 41%, In 29%, O 21%"}, {"frequency_cm-1": 133, "symmetry": "Bg", "relative_intensity": null, "raman_active": true, "kinetic_energy": "O 34%, In 31%, Te 18%"}, {"frequency_cm-1": 137, "symmetry": "Au (∥ b)", "relative_intensity": 1, "raman_active": false, "kinetic_energy": "In 36%, F 30%, Te 24%"}, {"frequency_cm-1": 137, "symmetry": "Ag", "relative_intensity": null, "raman_active": true, "kinetic_energy": "In 55%, Te 23%, F 18%"}, {"frequency_cm-1": 141, "symmetry": "Ag", "relative_intensity": null, "raman_active": true, "kinetic_energy": "F 51%, Te 28%"}, {"frequency_cm-1": 144, "symmetry": "Bg", "relative_intensity": null, "raman_active": true, "kinetic_energy": "In 48%, O 30%"}, {"frequency_cm-1": 146, "symmetry": "Bu (⊥ b)", "relative_intensity": 0, "raman_active": false, "kinetic_energy": "Te 39%, In 33%, F 22%"}, {"frequency_cm-1": 155, "symmetry": "Bu (⊥ b)", "relative_intensity": 4, "raman_active": false, "kinetic_energy": "F 70%"}, {"frequency_cm-1": 160, "symmetry": "Ag", "relative_intensity": null, "raman_active": true, "kinetic_energy": "In 43%, Te 30%, F 15%"}, {"frequency_cm-1": 162, "symmetry": "Au (∥ b)", "relative_intensity": 5, "raman_active": false, "kinetic_energy": "O 48%, In 30%, Te 15%"}, {"frequency_cm-1": 171, "symmetry": "Au (∥ b)", "relative_intensity": 5, "raman_active": false, "kinetic_energy": "F 40%, Te 27%, In 17%"}, {"frequency_cm-1": 173, "symmetry": "Bu (⊥ b)", "relative_intensity": 0, "raman_active": false, "kinetic_energy": "O 62%, In 34%"}, {"frequency_cm-1": 186, "symmetry": "Bg", "relative_intensity": null, "raman_active": true, "kinetic_energy": "F 44%, In 22%, Te 22%"}, {"frequency_cm-1": 189, "symmetry": "Ag", "relative_intensity": null, "raman_active": true, "kinetic_energy": "In 57%, Te 36%"}, {"frequency_cm-1": 195, "symmetry": "Bu (⊥ b)", "relative_intensity": 3, "raman_active": false, "kinetic_energy": "In 39%, Te 33%, O 24%"}, {"frequency_cm-1": 195, "symmetry": "Au (∥ b)", "relative_intensity": 4, "raman_active": false, "kinetic_energy": "Te 46%, O 33%"}, {"frequency_cm-1": 206, "symmetry": "Bg", "relative_intensity": null, "raman_active": true, "kinetic_energy": "Te 45%, In 25%, O 22%"}, {"frequency_cm-1": 208, "symmetry": "Bu (⊥ b)", "relative_intensity": 7, "raman_active": false, "kinetic_energy": "O 42%, In 37%, Te 17%"}, {"frequency_cm-1": 227, "symmetry": "Ag", "relative_intensity": null, "raman_active": true, "kinetic_energy": "O 43%, F 34%, Te 22%"}, {"frequency_cm-1": 227, "symmetry": "Au (∥ b)", "relative_intensity": 14, "raman_active": false, "kinetic_energy": "In 39%, O 29%, Te 17%"}, {"frequency_cm-1": 242, "symmetry": "Au (∥ b)", "relative_intensity": 14, "raman_active": false, "kinetic_energy": "O 40%, F 25%, Te 20%"}, {"frequency_cm-1": 246, "symmetry": "Bu (⊥ b)", "relative_intensity": 12, "raman_active": false, "kinetic_energy": "F 59%, Te 19%"}, {"frequency_cm-1": 248, "symmetry": "Ag", "relative_intensity": null, "raman_active": true, "kinetic_energy": "O 53%, F 43%"}, {"frequency_cm-1": 251, "symmetry": "Bg", "relative_intensity": null, "raman_active": true, "kinetic_energy": "O 38%, In 34%, F 18%"}, {"frequency_cm-1": 275, "symmetry": "Bu (⊥ b)", "relative_intensity": 30, "raman_active": false, "kinetic_energy": "O 49%, Te 24%, F 19%"}, {"frequency_cm-1": 276, "symmetry": "Au (∥ b)", "relative_intensity": 15, "raman_active": false, "kinetic_energy": "F 51%, In 22%, Te 21%"}, {"frequency_cm-1": 276, "symmetry": "Bg", "relative_intensity": null, "raman_active": true, "kinetic_energy": "O 59%, Te 26%"}, {"frequency_cm-1": 279, "symmetry": "Ag", "relative_intensity": null, "raman_active": true, "kinetic_energy": "F 48%, O 46%"}, {"frequency_cm-1": 286, "symmetry": "Bg", "relative_intensity": null, "raman_active": true, "kinetic_energy": "F 47%, In 25%, Te 18%"}, {"frequency_cm-1": 304, "symmetry": "Ag", "relative_intensity": null, "raman_active": true, "kinetic_energy": "O 77%"}, {"frequency_cm-1": 307, "symmetry": "Bu (⊥ b)", "relative_intensity": 34, "raman_active": false, "kinetic_energy": "O 82%"}, {"frequency_cm-1": 327, "symmetry": "Au (∥ b)", "relative_intensity": 3, "raman_active": false, "kinetic_energy": "O 50%, F 34%"}, {"frequency_cm-1": 329, "symmetry": "Bg", "relative_intensity": null, "raman_active": true, "kinetic_energy": "F 80%"}, {"frequency_cm-1": 331, "symmetry": "Bu (⊥ b)", "relative_intensity": 34, "raman_active": false, "kinetic_energy": "F 74%"}, {"frequency_cm-1": 340, "symmetry": "Au (∥ b)", "relative_intensity": 1, "raman_active": false, "kinetic_energy": "O 58%, F 34%"}, {"frequency_cm-1": 354, "symmetry": "Ag", "relative_intensity": null, "raman_active": true, "kinetic_energy": "O 50%, F 37%"}, {"frequency_cm-1": 358, "symmetry": "Bg", "relative_intensity": null, "raman_active": true, "kinetic_energy": "O 92%"}, {"frequency_cm-1": 403, "symmetry": "Ag", "relative_intensity": null, "raman_active": true, "kinetic_energy": "O 87%"}, {"frequency_cm-1": 409, "symmetry": "Bg", "relative_intensity": null, "raman_active": true, "kinetic_energy": "O 84%"}, {"frequency_cm-1": 411, "symmetry": "Au (∥ b)", "relative_intensity": 0, "raman_active": false, "kinetic_energy": "O 90%"}, {"frequency_cm-1": 414, "symmetry": "Bu (⊥ b)", "relative_intensity": 31, "raman_active": false, "kinetic_energy": "O 91%"}, {"frequency_cm-1": 485, "symmetry": "Au (∥ b)", "relative_intensity": 100, "raman_active": false, "kinetic_energy": "O 86%"}, {"frequency_cm-1": 503, "symmetry": "Bg", "relative_intensity": null, "raman_active": true, "kinetic_energy": "O 88%"}, {"frequency_cm-1": 511, "symmetry": "Bu (⊥ b)", "relative_intensity": 54, "raman_active": false, "kinetic_energy": "O 88%"}, {"frequency_cm-1": 511, "symmetry": "Ag", "relative_intensity": null, "raman_active": true, "kinetic_energy": "O 90%"}, {"frequency_cm-1": 523, "symmetry": "Ag", "relative_intensity": null, "raman_active": true, "kinetic_energy": "O 91%"}, {"frequency_cm-1": 536, "symmetry": "Au (∥ b)", "relative_intensity": 2, "raman_active": false, "kinetic_energy": "O 90%"}, {"frequency_cm-1": 543, "symmetry": "Bu (⊥ b)", "relative_intensity": 3, "raman_active": false, "kinetic_energy": "O 96%"}, {"frequency_cm-1": 558, "symmetry": "Bg", "relative_intensity": null, "raman_active": true, "kinetic_energy": "O 95%"}, {"frequency_cm-1": 585, "symmetry": "Ag", "relative_intensity": null, "raman_active": true, "kinetic_energy": "O 94%", "motion": "stretches Te–O"}, {"frequency_cm-1": 590, "symmetry": "Bu (⊥ b)", "relative_intensity": 70, "raman_active": false, "kinetic_energy": "O 94%", "motion": "stretches Te–O"}, {"frequency_cm-1": 615, "symmetry": "Bg", "relative_intensity": null, "raman_active": true, "kinetic_energy": "O 94%", "motion": "stretches Te–O"}, {"frequency_cm-1": 627, "symmetry": "Au (∥ b)", "relative_intensity": 4, "raman_active": false, "kinetic_energy": "O 92%", "motion": "stretches Te–O"}, {"frequency_cm-1": 640, "symmetry": "Ag", "relative_intensity": null, "raman_active": true, "kinetic_energy": "O 96%", "motion": "stretches Te–O"}, {"frequency_cm-1": 643, "symmetry": "Bu (⊥ b)", "relative_intensity": 21, "raman_active": false, "kinetic_energy": "O 94%", "motion": "stretches Te–O"}, {"frequency_cm-1": 673, "symmetry": "Bg", "relative_intensity": null, "raman_active": true, "kinetic_energy": "O 93%", "motion": "stretches Te–O"}, {"frequency_cm-1": 677, "symmetry": "Au (∥ b)", "relative_intensity": 14, "raman_active": false, "kinetic_energy": "O 96%", "motion": "stretches Te–O"}, {"frequency_cm-1": 698, "symmetry": "Bu (⊥ b)", "relative_intensity": 20, "raman_active": false, "kinetic_energy": "O 95%", "motion": "stretches Te–O"}, {"frequency_cm-1": 716, "symmetry": "Ag", "relative_intensity": null, "raman_active": true, "kinetic_energy": "O 93%", "motion": "stretches Te–O"}, {"frequency_cm-1": 717, "symmetry": "Au (∥ b)", "relative_intensity": 5, "raman_active": false, "kinetic_energy": "O 94%", "motion": "stretches Te–O"}, {"frequency_cm-1": 719, "symmetry": "Bg", "relative_intensity": null, "raman_active": true, "kinetic_energy": "O 93%", "motion": "stretches Te–O"}]}, "structure": {"cell": {"a": 8.135, "b": 5.359, "c": 7.87, "beta": 88.37}, "sites": [["In", "4e", 0.1379, 0.2276, 0.3238], ["Te", "4e", 0.2974, 0.706, 0.1359], ["O", "4e", 0.0988, 0.5994, 0.668], ["O", "4e", 0.161, 0.0766, 0.5695], ["O", "4e", 0.2707, 0.5656, 0.3576], ["F", "4e", 0.3777, 0.051, 0.2781]], "relaxed_in": "r²SCAN+rVV10", "starting_structure": "a measured one from the Crystallography Open Database"}, "ground_state": {"method": "r²SCAN+rVV10", "program": "dft", "energy_above_hull_meV_per_atom": 0, "magnetic_order": "none"}, "notes_on_the_results": {"notes": ["The Born charges, as means over directions and each element's atoms, are 3.33 for In, 4.20 for Te, −2.00 for O and −1.53 for F."]}, "run_times": {"this_property": ["r²SCAN+rVV10 finite-difference Γ-point phonons with their ground state (24 atoms, 24 k-points): 2.4 min on 16 vCPUs (AMD EPYC).", "r²SCAN DFPT permittivity and Born charges with their ground state (24 atoms, 24 k-points, further k-points of its own for the field's response): 19 s on 16 vCPUs (AMD EPYC).", "Together these used 43 vCPU-minutes."]}}